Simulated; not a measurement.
{"fragment": "N2H4", "formula": "H4N2", "covered_by": "(Cp)*, 4 in the cell, or 2.3 a nm²", "abbreviations": {"Cp": "cyclopentadienyl, C5H5"}, "face": "Mo(110)", "about": "Part of a network of reactions for the thermal atomic layer deposition of Mo on itself. The slab was cut from the crystal at rev-vdW-DF2's lattice (a = 3.149 Å), and is 6.7 Å thick, with its lowest 50% of atoms held. In rev-vdW-DF2's tests of this slab with Cl, CO and an adatom, a finer k-mesh than the energies' moved an energy of adsorption by up to 0.03 eV (1.5%), a wider cell (where the site was the same) by 0.02 eV (0.8%), and more held layers by 0.02 eV (0.9%), where the percentages are of those energies' mean size. ", "method": "Plane-wave PAW DFT in our DFT code. rev-vdW-DF2 made the structures and vibrations, from starts that learned potentials proposed, and r²SCAN+rVV10, optB88-vdW and RPBE are single points on those structures. optB88-vdW is close kin to rev-vdW-DF2, so their agreement shows little. RPBE has no dispersion, so it binds large fragments too weakly, to the slab and to each other. A star marks what is adsorbed. Energies are electronic, with no zero-point energy unless they say so. PET-MAD ran with D3 dispersion. The slab is Mo100, with its lowest 50 atoms held, in a cell of 1.75 nm² by 25 Å, with a dipole correction. Its k-mesh is 2×2 shifted for structures and 3×3 for energies, which are extrapolated from a Gaussian smearing of 0.2 eV. Each energy had a search for lower electronic states. rev-vdW-DF2's also tested for a magnet, and the other methods have spin only where it found one. In a bond or a structure the slab's atoms are marked (s) and the layer's (l), and z is from the slab's highest atom under the layer alone. Atoms count as bonded within 1.22 times the sum of their covalent radii plus 0.1 Å, and hollows of different stacking aren't told apart. Wavenumbers are with the slab held still, so by the reduced mass the stretch of a bond to one of its atoms is too low, by up to about half where that atom is much the lighter. The layer is held still too, so the stretch of a heavy atom's bond to one of its light atoms can be several times too low. The layer's copies are spectators, and whatever the equation names is added to them. Every structure has that same count, which stay whole on the slab but are arranged anew, and its energy is taken against the layer alone, as its own search arranged it, which needn't be the lowest way. What is added can squeeze the spectators into the rest of a small cell, which can cost more than on a wide face at this coverage. Only a metal atom that is added, bare or in a complex, may bond to spectators, and not if one of its ligands is their like. Any other bond to one counts as another species, and so as another step. Whether such a layer would form, or last at a process's temperature, isn't tested here.", "the_layer_alone_in_rev-vdW-DF2": {"copies_by_their_bonds": {"C to 1 Mo; C to 2 Mo (×4)": 4}}, "known_errors": ["Against 9 binding energies of H, O and small molecules on Ru, Rh and Ir, derived from measurements, the mean absolute error was 0.33 eV (29% of the mean size) in rev-vdW-DF2, 0.49 (43%) in r²SCAN+rVV10, 0.33 (29%) in optB88-vdW and 0.29 (25%) in RPBE. In rev-vdW-DF2, all of them were too strong. RPBE's error is mostly that of NH₃ and two alkanes, which it binds too weakly or not at all. In rev-vdW-DF2, 7 differences between them of over 0.2 eV (0.61 on average) were 25% off, and 100% had the right sign. So rev-vdW-DF2 missed our pass mark (0.2 eV and 25%, with differences under 50% off and 85% right in sign). Trends between faces are barely tested. No measured case had a halogen, a precursor or a large ligand, or was on Mo or a compound.", "That check is of clean faces. Among spectators only two values were checked, water's binding among O on Ru and CO's barrier to burning among O on Rh (with 0.44 of a layer, against the measured 0.5), and the mean absolute error was 0.18 eV (20% of the mean size) in rev-vdW-DF2, 0.33 (37%) in r²SCAN+rVV10, 0.18 (21%) in optB88-vdW and 0.27 (30%) in RPBE. These are too few for a pass.", "A lower arrangement may exist. A fragment that is no step's reactant has seldom had such a start.", "Of 161 random states and tops on covered faces, a search twice as long from another seed found one lower by over 0.1 eV for 29 (18%), by 1.12 eV at most, and only a higher one for 25. It found one for 1 of the 2 that had none.", "In 14 random cases with no spin in the narrower cells, VASP's r²SCAN+rVV10 gave the saddles' heights over their two ends within 0.008 eV of this program's on average (1.0% of their mean size), and 0.04 eV at worst."], "search": "The learned potential PET-MAD relaxed 73 starts, and then 32 changes to the lowest. Another learned potential relaxed the lowest again. DFT relaxed 4 of the proposed structures.", "reaction": "N2H4(g) → N2H4*", "its_energy_eV": {"covered": {"rev-vdW-DF2": -1.27, "r²SCAN+rVV10": -1.36, "optB88-vdW": -1.27, "RPBE": -0.16, "range": "1.20 eV, 118% of their mean size (0.09 eV without RPBE)", "signs": "agree"}, "clean": {"rev-vdW-DF2": -1.73, "r²SCAN+rVV10": -1.88, "optB88-vdW": -1.71, "RPBE": -0.91}}, "rise_from_the_clean_face_eV": {"rev-vdW-DF2": 0.46, "r²SCAN+rVV10": 0.51, "optB88-vdW": 0.44, "RPBE": 0.75, "range": "0.31 eV, 57% of their mean size (0.07 eV without RPBE)", "signs": "agree"}, "in_rev-vdW-DF2": {"bonded": "N to 1 Mo (×2)", "bonded_on_the_clean_face": "N to 1 Mo (×2)", "bonds_to_the_slab_Å": {"N1–Mo(s)": [2.33], "N4–Mo(s)": [2.3]}, "own_bonds_Å": {"N1–H2": 1.03, "N1–H3": 1.03, "N1–N4": 1.46, "N4–H5": 1.03, "N4–H6": 1.03}, "bader_charge_e": -0.02, "bader_charges_e": {"N1": -0.72, "H2": 0.36, "H3": 0.35, "N4": -0.73, "H5": 0.37, "H6": 0.35}, "work_function_eV": {"the_layer_alone": 3.47, "with_it": 3.18}, "wavenumbers_cm-1": "124 161 169 271 338 426 492 885 1023 1040 1167 1319 1504 1513 3195 3203 3286 3296", "to_the_nearest_spectators_Å": ["H2–H(l) 2.25", "H3–H(l) 2.40", "H5–H(l) 2.63"], "structure_Å": "N1 0.00 0.00 2.13; H2 -0.04 1.03 2.24; H3 0.52 -0.41 2.93; N4 -1.39 -0.45 2.12; H5 -1.36 -1.48 2.26; H6 -1.93 -0.02 2.89; Mo(s) 0.72 -0.22 -0.07; Mo(s) -2.09 -0.16 -0.05; H(l) 2.08 1.57 2.76; H(l) 2.21 -2.06 2.49; H(l) -3.88 -2.02 2.74"}, "notes": ["Some of the clean face's values are from a cell of another width."], "run_times": ["a search for a fragment's layers with the learned potential PET-MAD (190 atoms): 2,971 s on 16 vCPUs (AMD EPYC).", "anneals by molecular dynamics, and relaxations with a learned potential, and not DFT (140 atoms): 164 s on one shared H100.", "relaxations with a learned potential, and not DFT, 2 runs (140 to 146 atoms): 1 to 3 s each on one shared H100.", "rev-vdW-DF2 relaxation of a slab in our DFT code, 8 runs (140 to 146 atoms): 162 to 1,056 s each on 16 vCPUs (AMD EPYC, Intel Xeon).", "rev-vdW-DF2 single point on a slab in our DFT code, with a search for lower electronic states, 3 runs (140 to 146 atoms): 88 to 980 s each on 16 vCPUs (AMD EPYC).", "a search for a fragment's poses with the learned potential PET-MAD (106 atoms): 119 s on 16 vCPUs (AMD EPYC).", "a search for a fragment's poses among spectators with the learned potential PET-MAD (146 atoms): 560 s on 16 vCPUs (AMD EPYC).", "r²SCAN+rVV10 single point on a slab in our DFT code, with a search for lower electronic states, 2 runs (140 to 146 atoms): 330 to 455 s each on 16 vCPUs (AMD EPYC).", "optB88-vdW single point on a slab in our DFT code, with a search for lower electronic states, 2 runs (140 to 146 atoms): 108 to 424 s each on 16 vCPUs (AMD EPYC, Intel Xeon).", "RPBE single point on a slab in our DFT code, with a search for lower electronic states, 2 runs (140 to 146 atoms): 78 to 91 s each on 16 vCPUs (AMD EPYC).", "rev-vdW-DF2 force constants of an adsorbate by finite differences in our DFT code (146 atoms): 1,552 s on 16 vCPUs (AMD EPYC)."]}